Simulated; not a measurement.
{"formula": "AgCuAl2O4", "space_group": "P-6m2", "property": "point defect", "of": {"defect": "O vacancy", "site": ["O", "2g", 0, 0, 0.1794]}, "method": {"name": "r²SCAN supercell at one k-point, searched from several starting structures in PBEsol, corrected for its size, and set against HSE06's band edges", "program": "VASP 6.6.1, with our DFT code for the band edges and the permittivity, our DFT code for the search for higher spins, and pydefect 0.10.1 for the correction", "known_error": "Seven anion vacancies' levels were 0.6 eV from measured ones on average; formation energies were 0.5 eV off for Schottky and Frenkel pairs, nearly all in halides, and a like calculation of neutral oxygen vacancies was 0.8 eV off."}, "notes": ["O₂ is taken as no richer than at 1000 K and 1 bar, and all else is at 0 K.", "The remaining notes are on the crystal's structure and ground state.", "r²SCAN binds monovalent Cu in oxides too weakly against divalent Cu and the metal, by about 0.1 eV for each Cu atom in our test against measurement. So it makes Cu₂O unstable against CuO and Cu, though the real one is stable.", "r²SCAN puts Cu's and Ag's filled d levels too high, so such a compound's gap is typically 0.8 to 1.5 eV too narrow, and can close."], "caution": "Some of these results are doubtful; see the notes after them.", "values": {"host_band_gap_eV": 2.34, "stable_charges": null, "transition_levels": [{"charges": "+2/+1", "above_valence_band_eV": null, "below_conduction_band_eV": null}, {"charges": "+1/0", "above_valence_band_eV": null, "below_conduction_band_eV": null}], "formation_energy_with_fermi_level_at_valence_band_top_eV": {"+2": null, "+1": null, "0": 3.87}, "formation_energy_with_fermi_level_in_mid_gap_eV": 3.87, "growth_for_these_energies": {"favours_the_defect": "most", "chemical_potentials_from_elements_at_0_K_eV": {"O": -1.32}, "in_equilibrium_with": ["the phases into which the crystal would decompose, in its place", "elemental Ag", "solid Al₂O₃ from the Materials Project", "solid CuAlO₂ from the Materials Project"]}, "opposite_growth": {"chemical_potentials_from_elements_at_0_K_eV": {"O": -1.1}, "in_equilibrium_with": ["the phases into which the crystal would decompose, in its place", "O₂ gas at 1000 K and 1 bar"], "adds_to_formation_energy_eV": 0.22}, "unpaired_electrons": {"+2": null, "+1": 1, "0": 0}}, "structure": {"cell": {"a": 2.864, "c": 11.775}, "sites": [["Ag", "1a", 0, 0, 0], ["Cu", "1d", "1/3", "2/3", 0.5], ["Al", "2i", "2/3", "1/3", 0.2606], ["O", "2g", 0, 0, 0.1794], ["O", "2h", "1/3", "2/3", 0.3421]], "relaxed_in": "r²SCAN", "starting_structure": "a calculated one from the Open Quantum Materials Database"}, "ground_state": {"method": "r²SCAN", "program": "our DFT code", "energy_above_hull_meV_per_atom": 27, "magnetic_order": "none"}, "notes_on_the_results": {"notes": ["Charges from +2 to 0 were calculated, in a supercell of 96 atoms whose images lie 9.9 Å apart. There, at one mean-value k-point, away from Γ, VASP relaxed eight defect structures with PBEsol, and then, with r²SCAN, the best at each charge that the defect held. A relaxation stops, often at its first step in the second functional, once it is predicted to gain under 4 meV more in the first or 8 meV in the second, and that gain is counted. One that runs out of steps may have up to 50 meV left. The size correction (after Kumagai and Oba) uses a static permittivity of 7.4 to 10.7 by axis. Of two sites it is on the one that is lowest at a charge of +2, by 0.22 eV in PBEsol. Its other charges were started only there, and on another site its levels may differ.", "Aligned by the mean electrostatic potential, HSE06's valence-band top lies 0.83 eV below r²SCAN's, and its conduction-band bottom 0.20 eV above r²SCAN's, whose gap is 1.31 eV with the supercell's settings. Unless it is said below, a deep level stays put while those edges move, so its depth changes by that edge's shift.", "At a charge of +2, its 3 nearest Al (at first 1.91 Å away) move about 0.25 Å outwards, and its nearest Ag (at first 2.11 Å away) moves about 0.05 Å inwards. At a charge of +1, with one unpaired electron, its 3 nearest Al (at first 1.91 Å away) move about 0.15 Å outwards, and its nearest Ag (at first 2.11 Å away) moves about 0.2 Å inwards. At a charge of 0, its 3 nearest Al (at first 1.91 Å away) move about 0.1 Å outwards, and its nearest Ag (at first 2.11 Å away) moves about 0.65 Å inwards.", "These energies put the crystal 27 meV per atom above its competing phases of other formulas, which is within the functional's error, so it is taken as level with them, which narrows the chemical potentials' range or fixes them.", "Where a closed shell's last filled and first empty orbitals lay close in energy and were at least partly localised, our DFT code relaxed it in r²SCAN both without spin and as a triplet. For the charge of +2, where they lay 0.23 eV apart, the triplet puts a hole into the valence band, and so isn't counted as a state of the defect; its total energy is 0.10 eV higher than the closed shell's. With the true, wider gap the defect might hold such a triplet, so the spin at +2 is unsure in r²SCAN. No state with opposed spins and no net moment was sought.", "The following capture's numbers are only for information, and aren't settled, since the energy of one of its two charges isn't. At a charge of +1 the defect can capture an electron from the conduction-band bottom, which frees 1.60 eV. The atoms then move, by 4.6 amu^½ Å in mass-weighted distance, and give 0.50 eV to phonons, so the emission peaks at 1.10 eV. Of that relaxation, 0.13 eV is the correction for the cell's size, mostly for the ions' polarisation beyond it. The motion and its forces are only those within the cell. By the forces that set off that motion, the phonons' mean energy is 54 meV. That makes the band 0.38 eV wide at half its height in the cold, and 0.44 eV at 300 K. The classical barrier to capture and the Huang–Rhys factor are too sensitive to the small forces that were left on the initial structure to be given. Any error in HSE06's gap passes into these energies. Stiff modes rule the phonons' mean energy, and far softer ones the atoms' motion, so a Huang–Rhys factor made from that energy couldn't be trusted. In our tests in GaN, this method's emission peaks were 0.15 to 0.9 eV too low.", "No run was made at a negative charge, since the search stops where PBEsol shows no level of the defect's own for more electrons, so such a state isn't ruled out.", "This method gives each carrier all of its band edge's move from r²SCAN to HSE06, or none of it, though a carrier may really take a part. Carriers that several atoms near the defect share are given none, which may leave the calculated state too low at a charge of +2 and +1. So the energy at a charge of +2 or +1 turns on that, and isn't settled. That leaves the list of stable charges and the levels (+2/+1) and (+1/0) unsettled.", "These numbers aren't settled, and are only for information. The charges that came out stable are +2, +1 and 0. With the Fermi level at the valence-band top, the formation energy came out at 2.85 eV at a charge of +2 and 3.13 eV at +1. Counted from the valence-band top, the runs put the level (+2/+1) at 0.28 eV and the level (+1/0) at 0.74 eV."]}, "run_times": {"this_property": ["Our DFT code, r²SCAN single point (8 atoms, 128 k-points): 7 s on 4 vCPUs (AMD EPYC).", "Our DFT code, HSE06 single point with band energies (8 atoms, 300 k-points, bands at 4 k-points): 55 s on 16 vCPUs (AMD EPYC).", "Our DFT code, r²SCAN single point with band energies (8 atoms, 300 k-points, bands at 4 k-points): 6 s on 4 vCPUs (AMD EPYC).", "Our DFT code, r²SCAN DFPT Γ-point phonons, permittivity and Born charges with their ground state (8 atoms, 300 k-points, further k-points of its own for the field's response): 18 s on 16 vCPUs (AMD EPYC).", "pydefect, finite-size charge corrections, 9 runs: 2 to 4 s each on 4 vCPUs, summing to 25 s.", "Our DFT code, r²SCAN relaxation of a supercell's atoms, to compare its spins, 2 runs (95 atoms, 1 k-point): 2.4 min (2 steps) and 16 min (spin-polarised, 4 steps) on 4 vCPUs (Intel Xeon).", "Its runs, timed or not, include those on the perfect crystal, and any on an element, but not those behind its hull of competing phases."]}}